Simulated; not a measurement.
{"subject": "Diffusion of one Al adatom on one layer of pseudomorphic Al on Cu(111)", "series": ["Adatoms on one layer of pseudomorphic Al on Cu(111), in which the adatom changes", "Al adatoms on Cu(111), with a pseudomorphic cap beneath them, in which the cap changes"], "substrate": "The cell has Al₁₆Cu₄₈ and one adatom, in 10.07 × 10.07 Å at 60°, and is 21.7 Å high. It was cut from the fcc crystal (a = 3.561 Å in r²SCAN+rVV10), with close-packed rows along x, and its lowest 32 atoms are held. The added element's arrangement is a chosen model, begun on the sites that continue the metal's own stacking, and wasn't compared with others, such as mixed, clustered or misfitted ones. The clean slab was relaxed in each semilocal method, also from one random shake, which found nothing lower by over 0.02 eV. No other reconstruction was tried, whatever the real face does.", "method": {"r²SCAN+rVV10": "Plane-wave PAW in the DFT code, with a cutoff of 450 eV (the middle of a smooth one), 3 × 3 k-points centred on Γ, Gaussian smearing of 0.15 eV extrapolated to zero, and a dipole correction. Sites and saddles were run without spin, unless a test of each found a lower magnetic state. Each site and saddle is converged to 0.03 eV/Å on DFT's own forces, and each saddle's DFT curvature along its path is negative or nearly zero, unless a doubt says otherwise. Forces had an SCF tolerance of 1e-6 eV an atom, which is looser than the default. Each energy had the default, and the program's search for lower electronic states. Its search took in a site that another search had found, and that proved lower in this method.", "PBEsol": "Converged in the same way at its own lattice constant (+0.1%), with a cutoff of 420 eV. r²SCAN+rVV10's points didn't give its barriers, so it had a search of its own, from those paths.", "RPBE": "Converged in the same way at its own lattice constant (+3.2%), with a cutoff of 420 eV. r²SCAN+rVV10's points didn't give its barriers, so it had a search of its own, from those paths.", "search": "The learned potential PET-MAD-S v1.6.0, corrected to this case's 96 r²SCAN+rVV10 points, proposed the structures. From 6 unlike places it found 5 sites and traced 28 paths between sites, and 4 exchanges with one surface atom, of which DFT followed the lowest if it came within about 0.6 eV of the hops. Every energy here is DFT's, but which sites a saddle joins, and the stability of each point in other directions, rest on that corrected potential.", "left_out": "The energies have no zero-point or thermal part, and no spin–orbit coupling. The cell is neutral, and the surface has no defects but those named."}, "known_errors": ["No measurement on a strained, capped, alloyed or partly covered metal was compared. Against 87 measured barriers on flat faces, mostly of metals, r²SCAN+rVV10's median error is 26% (0.08 eV), more often too high than too low, which misses our mark of 20%. Between cases that share an adatom or a substrate and differ by over 0.1 eV, it has the right order in 169 of 186 pairs, with a mean error of 47% of the mean difference. The measurements have errors too, and those of different laboratories sometimes differ severalfold. On the 67 that all three have, the median errors are 25% in r²SCAN+rVV10, 26% in PBEsol and 19% in RPBE.", "Against 26 measured adsorption energies of metal atoms, nearly all on metals, r²SCAN+rVV10's median error is 26% (0.53 eV; always guessing the measured median gives 15%), and it binds too strongly in 21. That misses our mark of 10%.", "A harder search from other starts, begun on another potential, was made for 24 random cases of this sort. It changed none of 31 barriers by over 0.03 eV, and 2 more had a value in only one of the searches. Rearranged structures are only met by chance, and it met one over 0.1 eV below the usual search's lowest in 1 of those cases. In one its lowest site was 1.6 eV (20%) higher.", "In 15 random cases on flat metals, two more layers with a finer k-mesh and more vacuum changed barriers by a mean of 0.01 eV (2% of their mean size) and at most 0.03 eV, and adsorption energies by a mean of 0.04 eV (1% or less of their mean size) and at most 0.14 eV. In 1 case the larger cell gave no barrier. In one more the two cells' lowest sites were unlike structures, 2.8 eV apart.", "In 11 random cases on flat metals, a wider cell changed barriers by a mean of 0.01 eV (3% of their mean size) and at most 0.07 eV, and adsorption energies by a mean of 0.04 eV (1% of their mean size) and at most 0.11 eV. In one more the two cells' lowest sites were unlike structures, 1.1 eV apart."], "meanings": "An adsorption energy is from the clean slab and the free atom, and is negative where the atom binds. A barrier for hopping is the highest saddle on the lowest route that was found from the adatom's lowest site to a copy of it, less that site's energy. A structure counts as rearranged, and not as a site, if an atom of the slab has left its place, or if the adatom lies over 2 Å below where it would touch the slab from above (by covalent radii). In an exchange the adatom takes a surface atom's place, and that atom becomes the adatom. Its barrier also counts from the lowest site.", "doubts": ["Some of these results are doubtful; see the notes after them."], "energies_eV": {"barrier for hopping, in the easiest direction": {"r²SCAN+rVV10": 0.249, "PBEsol": 0.224, "RPBE": 0.117}, "barrier for exchange with a surface atom": {"RPBE": 0.378}, "adsorption energy": {"r²SCAN+rVV10": -3.256, "PBEsol": -3.534, "RPBE": -2.491}}, "not_found": ["The barrier for exchange with a surface atom isn't given in r²SCAN+rVV10, as its path falls into a lower well on the way, on the corrected potential.", "The adsorption energy in the rearranged structure isn't given in r²SCAN+rVV10, as a structure that it uses has a whole endless row of the surface slid along, which only so small a cell allows."], "agreement_between_methods": ["The barrier for hopping spans 0.132 eV among these 3 methods, or 67% of their mean size.", "The adsorption energy spans 1.043 eV among these 3 methods, or 34% of their mean size.", "They agree on the sign of each energy that more than one of them gives."], "routes_in_r²SCAN+rVV10": {"barrier for hopping, in the easiest direction": "Routes of this height span the whole plane. On the corrected potential one of them has 8 moves, of 0.2, 1.1, 1.1, 0.2, 0.2, 1.1, 1.1 and 0.2 Å, and advances by (3.8, -2.2) Å. A move of under 0.3 Å is the surface's own rearrangement, such as a dimer's flip. At its highest saddle it is mostly the surface's atoms that move."}, "sites_and_saddles_in_r²SCAN+rVV10": {"lowest site": {"nearest_neighbours_A": "1 Al at 2.69, 3 Al at 2.71", "height_over_the_clean_slab's_outermost_atom_A": 2.36, "most_displaced_atom_of_the_slab": "Al, by 1.15 Å, with its neighbours 1 Al at 2.71, 1 Al at 2.73, 1 Al at 2.74, 1 Al at 2.75, 1 Al at 2.76, 1 Al at 2.81, 1 Al at 2.84 Å", "adatom's_Hirshfeld_moment_muB": 0.0, "change_in_the_work_function_eV": 0.09, "atoms_around_the_adatom_A": "Al 0.00 0.00 0.00; Al 0.00 0.00 -2.69; Al -2.42 0.01 -1.21; Al 1.22 2.09 -1.21; Al 1.20 -2.11 -1.21; Al -1.25 -2.12 -2.44; Al -1.22 2.14 -2.44; Al 2.46 -0.02 -2.44"}, "saddle of the hop": {"energy_over_the_lowest_site_eV": 0.249, "nearest_neighbours_A": "1 Al at 2.57, 1 Al at 2.60, 1 Al at 2.78, 1 Al at 2.94", "height_over_the_clean_slab's_outermost_atom_A": 2.45, "most_displaced_atom_of_the_slab": "Al, by 1.13 Å, with its neighbours 1 Al at 2.57, 1 Al at 2.70, 1 Al at 2.71, 1 Al at 2.74, 1 Al at 2.75, 1 Al at 2.76, 1 Al at 2.86 Å", "adatom's_Hirshfeld_moment_muB": 0.0, "change_in_the_work_function_eV": 0.03, "adatom's_rough_share_of_the_motion_along_the_path": 0.1, "atoms_around_the_adatom_A": "Al 0.00 0.00 0.00; Al 2.08 0.73 -1.32; Al -1.70 -1.44 -1.33; Al -0.45 0.68 -2.65; Al 0.78 -1.42 -2.46; Al -1.71 2.86 -2.03; Al 0.80 2.85 -2.54; Al -2.95 0.66 -2.55"}, "saddle of the exchange, whose barrier isn't given": {"energy_over_the_lowest_site_eV": 0.284, "nearest_neighbours_A": "2 Al at 2.58, 1 Al at 2.71, 1 Al at 2.77", "height_over_the_clean_slab's_outermost_atom_A": 1.92, "most_displaced_atom_of_the_slab": "Al, by 2.93 Å, with its neighbours 1 Al at 2.54, 1 Al at 2.58, 1 Al at 2.66, 1 Al at 2.85 Å", "adatom's_Hirshfeld_moment_muB": 0.0, "change_in_the_work_function_eV": 0.08, "adatom's_rough_share_of_the_motion_along_the_path": 0.49, "atoms_around_the_adatom_A": "Al 0.00 0.00 0.00; Al 1.39 -2.06 0.68; Al -0.31 1.40 -2.15; Al -1.61 -0.95 -1.96; Al 1.78 -0.17 -2.12; Al -0.60 -3.12 -0.73; Al 0.54 3.50 -0.85; Al 3.52 -1.14 -0.36; Al -3.13 1.26 -1.92; Al 1.74 -2.84 -2.04"}, "other site 1": {"energy_over_the_lowest_site_eV": 0.025, "nearest_neighbours_A": "1 Al at 2.69, 1 Al at 2.70, 1 Al at 2.71, 1 Al at 2.72", "height_over_the_clean_slab's_outermost_atom_A": 2.35, "most_displaced_atom_of_the_slab": "Al, by 1.31 Å, with its neighbours 1 Al at 2.72, 2 Al at 2.75, 2 Al at 2.77, 1 Al at 2.79, 1 Al at 2.88 Å", "adatom's_Hirshfeld_moment_muB": 0.0, "change_in_the_work_function_eV": 0.1, "atoms_around_the_adatom_A": "Al 0.00 0.00 0.00; Al -0.09 0.13 -2.69; Al 2.39 0.14 -1.26; Al -1.31 -2.00 -1.27; Al -1.28 2.17 -1.05; Al 1.16 -2.01 -2.45; Al 1.12 2.28 -2.38; Al -2.56 0.12 -2.41"}, "other site 2": {"energy_over_the_lowest_site_eV": 0.224, "nearest_neighbours_A": "1 Al at 2.55, 1 Al at 2.59, 2 Al at 2.85", "height_over_the_clean_slab's_outermost_atom_A": 2.48, "most_displaced_atom_of_the_slab": "Al, by 1.12 Å, with its neighbours 1 Al at 2.55, 2 Al at 2.71, 1 Al at 2.73, 1 Al at 2.74, 2 Al at 2.79 Å", "adatom's_Hirshfeld_moment_muB": 0.0, "change_in_the_work_function_eV": 0.01, "atoms_around_the_adatom_A": "Al 0.00 0.00 0.00; Al 1.87 1.08 -1.36; Al -1.90 -1.10 -1.37; Al -0.64 1.03 -2.58; Al 0.57 -1.08 -2.58; Al 0.61 3.20 -2.54; Al 3.07 -1.08 -2.54; Al -3.16 1.01 -2.54; Al -0.70 -3.25 -2.54"}, "other site 3": {"energy_over_the_lowest_site_eV": 0.4, "nearest_neighbours_A": "3 Al at 2.79, 3 Al at 2.94", "height_over_the_clean_slab's_outermost_atom_A": 2.17, "most_displaced_atom_of_the_slab": "Al, by 1.13 Å, with its neighbours 1 Al at 2.71, 1 Al at 2.72, 2 Al at 2.73, 2 Al at 2.87, 1 Al at 2.94 Å", "adatom's_Hirshfeld_moment_muB": 0.0, "change_in_the_work_function_eV": 0.15, "atoms_around_the_adatom_A": "Al 0.00 0.00 0.00; Al -1.26 -0.73 -2.38; Al 0.00 1.46 -2.38; Al 1.26 -0.73 -2.38; Al 2.38 1.37 -1.05; Al 0.00 -2.75 -1.05; Al -2.38 1.37 -1.05"}, "rearranged structure": {"energy_over_the_lowest_site_eV": -1.09, "nearest_neighbours_A": "1 Al at 2.64, 1 Al at 2.67, 1 Al at 2.70, 1 Al at 2.72, 1 Al at 2.76", "height_over_the_clean_slab's_outermost_atom_A": 2.23, "most_displaced_atom_of_the_slab": "Al, by 2.57 Å, with its neighbours 1 Al at 2.58, 1 Al at 2.61, 1 Al at 2.67, 1 Al at 2.77, 1 Al at 2.85 Å", "adatom's_Hirshfeld_moment_muB": 0.0, "change_in_the_work_function_eV": 0.23, "atoms_around_the_adatom_A": "Al 0.00 0.00 0.00; Al 2.62 0.34 -0.12; Al -0.89 -2.10 -1.39; Al -2.47 1.05 -0.30; Al -0.98 0.68 -2.45; Al 1.33 -0.59 -2.35; Al 0.43 3.05 -2.25; Al -3.26 -0.76 -2.27; Al 2.80 1.92 -2.26"}}, "in_the_other_searches": {"PBEsol": {"lowest site": {"nearest_neighbours_A": "1 Al at 2.69, 1 Al at 2.71, 1 Al at 2.72, 1 Al at 2.74", "size_of_the_adatom's_moment_muB": 0.0}, "saddle of the easiest hop": {"nearest_neighbours_A": "1 Al at 2.61, 1 Al at 2.63, 2 Al at 2.87", "size_of_the_adatom's_moment_muB": 0.0}}, "RPBE": {"lowest site": {"nearest_neighbours_A": "1 Al at 2.72, 2 Al at 2.80, 1 Al at 2.81", "size_of_the_adatom's_moment_muB": 0.0}, "saddle of the easiest hop": {"nearest_neighbours_A": "1 Al at 2.66, 1 Al at 2.69, 1 Al at 2.77, 1 Al at 3.04", "size_of_the_adatom's_moment_muB": 0.0}}}, "clean_surface": {"work_function_eV": {"r²SCAN+rVV10": 4.05, "PBEsol": 4.02, "RPBE": 3.93}}, "free_atom": {"moment_muB": {"r²SCAN+rVV10": 1.0, "PBEsol": 1.0, "RPBE": 1.0}}, "notes_on_the_results": {"doubts": ["PBEsol converged on a lower saddle than the one given, which the search's last paths don't include, so it may have missed a lower route.", "The search met a structure in which the atom has gone beneath the surface, or displaced or reacted with its atoms, and which is 1.09 eV lower in r²SCAN+rVV10, 1.21 eV lower in PBEsol and 0.47 eV lower in RPBE. So any barriers are those of a metastable adatom, and the barrier to that structure, which wasn't calculated, may be lower.", "In r²SCAN+rVV10, PBEsol and RPBE a path between sites that is lower than the hop leads down into a rearranged structure, on the corrected potential. It wasn't counted as a hop, so the atom may well sink or react before it hops, and no rates are given.", "The separate search in RPBE gave a lower barrier for hopping in the easiest direction. Its saddle isn't quite r²SCAN+rVV10's, so the difference may be a missed path's, and not the functional's.", "At the lowest site one of the slab's atoms has moved by 1.2 Å, so the adatom is partly embedded or the surface has buckled under it."]}, "run_times": ["r²SCAN+rVV10 relaxation of a bulk metal in the DFT code (1 atoms): 8 s on 8 vCPUs (AMD EPYC).", "r²SCAN+rVV10 relaxation of a clean slab (64 atoms): 311 s on 16 vCPUs (AMD EPYC).", "search for sites and paths on the learned potential PET-MAD-S v1.6.0 (65 atoms): 930 s on 8 vCPUs (AMD EPYC).", "r²SCAN+rVV10 single points that steer the search in the DFT code, 11 runs (65 atoms): 73 to 328 s each on 16 vCPUs (AMD EPYC, AMD EPYC 9755, Intel Xeon, Intel Xeon 6975P-C).", "search for sites and paths on the learned potential PET-MAD-S v1.6.0, corrected to the DFT points so far, 51 runs (65 atoms): 491 to 5,091 s each on 8 vCPUs (AMD EPYC, Intel Xeon).", "r²SCAN+rVV10 points that settle a minimum, and its search for lower states, in the DFT code, 3 runs (65 atoms): 696 to 965 s each on 16 vCPUs (Intel Xeon).", "r²SCAN+rVV10 points that settle a saddle, and its search for lower states, in the DFT code, 8 runs (65 atoms): 149 to 1,210 s each on 16 vCPUs (AMD EPYC, Intel Xeon, Intel Xeon 6975P-C).", "r²SCAN+rVV10 single point of a clean slab, with the search for lower states, in the DFT code (64 atoms): 266 s on 16 vCPUs (AMD EPYC).", "r²SCAN+rVV10 states of a free atom in the DFT code (1 atoms): 222 s on 8 vCPUs (AMD EPYC).", "PBEsol relaxation of a bulk metal in the DFT code (1 atoms): 7 s on 8 vCPUs (AMD EPYC).", "PBEsol relaxation of a clean slab, 2 runs (64 atoms): 12 to 119 s each on 16 vCPUs (AMD EPYC).", "PBEsol single point of a clean slab, with the search for lower states, in the DFT code (64 atoms): 145 s on 16 vCPUs (AMD EPYC).", "PBEsol states of a free atom in the DFT code (1 atoms): 65 s on 8 vCPUs (AMD EPYC).", "PBEsol points that settle a minimum, and its search for lower states, in the DFT code, 3 runs (65 atoms): 192 to 429 s each on 16 vCPUs (AMD EPYC 9755, Intel Xeon).", "PBEsol points that settle a saddle, and its search for lower states, in the DFT code, 10 runs (65 atoms): 104 to 610 s each on 16 vCPUs (AMD EPYC, Intel Xeon, Intel Xeon 6975P-C).", "PBEsol single points that steer the search in the DFT code, 8 runs (65 atoms): 30 to 134 s each on 16 vCPUs (AMD EPYC, AMD EPYC 9755, Intel Xeon).", "PBEsol points that settle a saddle, and its search for lower states, in the DFT code, 24 runs (65 atoms): 27 to 61 s each on one H100.", "PBEsol single points that steer the search in the DFT code, 25 runs (65 atoms): 8 to 24 s each on one H100.", "PBEsol points that settle a minimum, and its search for lower states, in the DFT code, 7 runs (65 atoms): 24 to 36 s each on one H100.", "search for sites and paths on the learned potential PET-MAD-S v1.6.0, corrected to the DFT points so far, 15 runs (65 atoms): 864 to 3,515 s each on 16 vCPUs (AMD EPYC, Intel Xeon).", "RPBE relaxation of a bulk metal in the DFT code (1 atoms): 6 s on 8 vCPUs (AMD EPYC).", "RPBE relaxation of a clean slab, 2 runs (64 atoms): 14 to 132 s each on 16 vCPUs (AMD EPYC).", "RPBE single point of a clean slab, with the search for lower states, in the DFT code (64 atoms): 143 s on 16 vCPUs (AMD EPYC).", "RPBE states of a free atom in the DFT code (1 atoms): 41 s on 8 vCPUs (AMD EPYC).", "RPBE points that settle a minimum, and its search for lower states, in the DFT code (65 atoms): 234 s on 16 vCPUs (Intel Xeon 6975P-C).", "RPBE points that settle a saddle, and its search for lower states, in the DFT code (65 atoms): 896 s on 16 vCPUs (Intel Xeon).", "RPBE points that settle a saddle, and its search for lower states, in the DFT code, 28 runs (65 atoms): 32 to 74 s each on one H100.", "RPBE single points that steer the search in the DFT code, 19 runs (65 atoms): 8 to 17 s each on one H100.", "RPBE points that settle a minimum, and its search for lower states, in the DFT code, 7 runs (65 atoms): 24 to 41 s each on one H100.", "r²SCAN+rVV10 points that settle a minimum, and its search for lower states, in the DFT code, 2 runs (65 atoms): 39 to 41 s each on one H100.", "r²SCAN+rVV10 single points that steer the search in the DFT code (65 atoms): 16 s on one H100.", "r²SCAN+rVV10 points that settle a saddle, and its search for lower states, in the DFT code, 2 runs (65 atoms): 43 s each on one H100."]}